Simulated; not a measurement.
{"formula": "YZrCu2", "space_group": "P4/mmm", "property": "Bader charges", "method": {"name": "r²SCAN, with Bader's analysis of the density", "program": "our DFT code", "known_error": "In our tests on over 100 crystals, our DFT code's and VASP's mean charges of an element differed by 0.01 e in the median, and by about 0.3 e at most, in perchlorates, where our DFT code's match a calculation with all the electrons."}, "notes": ["A Bader charge is not an oxidation state: in a salt it's usually smaller, and in an alloy it also counts how the atoms share the space.", "Our own script averages the atoms' charges, and gives any maximum of the density on a bond between two like atoms of a non-metal or metalloid to those atoms.", "Electrons between the atoms, as in an electride, count as an atom's unless the density has a maximum there."], "caution": "The crystal's structure or ground state is in some doubt; see the notes after the results.", "values": {"mean_charges_e": {"Y": 1.5, "Zr": 1.33, "Cu": -1.41}, "mean_basin_volumes_Å3": {"Y": 16.8, "Zr": 15.7, "Cu": 21.8}}, "structure": {"cell": {"a": 3.356, "c": 6.749}, "sites": [["Y", "1a", 0, 0, 0], ["Zr", "1b", 0, 0, 0.5], ["Cu", "2h", 0.5, 0.5, 0.2851]], "relaxed_in": "r²SCAN", "starting_structure": "a calculated one from the Alexandria database"}, "ground_state": {"method": "r²SCAN", "program": "our DFT code", "energy_above_hull_meV_per_atom": 53, "magnetic_order": "antiferromagnetic", "kind_of_order_is_decided_in_this_method": false}, "notes_on_the_results": {"notes": ["The remaining notes are on the crystal's structure and ground state.", "The magnetic order is undecided, since the lowest states are too close to rank with confidence. DFT often gives a metal weak moments that the real one lacks, so this one's may not be real."]}, "run_times": {"this_property": ["Our DFT code, r²SCAN single point with Bader charges (8 atoms, 1,452 k-points, spin-polarised): 34 s on 16 vCPUs (AMD EPYC)."]}}